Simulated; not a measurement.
{"property": "capture of carriers at a defect's level", "host": "wurtzite ZnO", "formula": "ZnO", "space_group": "P6_3mc", "defect": "Mg on a site of Zn next to a vacancy of O", "symbol": "Mg_Zn–v_O", "level": "(+1/0)", "series": ["Capture at the levels of Mg_Zn–v_O in wurtzite ZnO", "Capture at the (+1/0) level of Mg_Zn in wurtzite ZnO, alone and with a neighbouring defect", "Capture at the (+1/0) level of v_O in wurtzite ZnO, alone and with a neighbouring defect"], "method": "Every value is calculated by DFT, and not measured, in our plane-wave PAW DFT code. Each is under its method's name: the screened hybrid HSE06; DD-r²SCAN, which is r²SCAN with a share of 1/ε∞ = 0.229 of unscreened exact exchange; the middle-range hybrid HISS; or plain r²SCAN, whose gap is too narrow. The cell has 140 sites, on r²SCAN's lattice, with one mean-value k-point and smooth cutoffs centred on 510 eV (HSE06 and HISS) and 540 eV (DD-r²SCAN and r²SCAN). Each charge's start came from a search of many sites, shapes and spins in r²SCAN and HSE06, on an earlier build. HSE06 relaxed those starts. To find two states that a downhill path joins, one charge's structure is then given the other charge and relaxed. Each method relaxed both states at those spins, and followed each along the line through the minima, with closed shells kept unpolarised. Lower electronic states were searched for at both minima's structures, and not at the other points. The points take a looser SCF tolerance than the default, which moved a test's energy by under 0.2 meV. Where the carrier leaves its orbital on the defect, the difference of the two curves is extended as a straight line. Levels have Kumagai and Oba's correction (Phys. Rev. B 89, 195205), and count from that method's own band edges. The ions beyond the cell are added, as a second vibration that a point charge displaces, to the relaxation energies, Huang–Rhys factors, light, barriers and cross-sections. Cross-sections follow Alkauskas, Yan and Van de Walle (Phys. Rev. B 90, 075202), on each method's anharmonic curves. All take HSE06's electron–phonon coupling with the bands within 26 meV of the edge, uncorrected for the cell's charge, and a point charge's Sommerfeld factor at HSE06's harmonic mean mass. That analysis is by our own code. There is no spin–orbit coupling, dispersion term, vibrational entropy or narrowing of the gap by vibrations.", "lab_check": {"result": "This kind missed most of the marks that were set before it was compared with measurements. Only its levels passed. The figures are HSE06's, mostly for Si, Ge and GaN, and no gate oxide or silicon nitride was checked.", "levels": "Passed in HSE06 and DD-r²SCAN, and missed in the other two. 55 of 57 were found, and missed by 0.13 eV on average (10% of the gap), and by up to 0.67. DD-r²SCAN's missed by 0.13, HISS's by 0.18 and r²SCAN's by 0.28. Differences within a host missed by 0.14 eV, which is 90% of their mean size, though those over 0.2 eV had the right sign in 93% of pairs. The only three in oxides (Ga₂O₃ and ZnO) were all about 0.4 eV too shallow (34 to 71% of their depth). HSE06's gaps of GaN and AlN are 8% too narrow, and the other hybrids' 5 to 16% too wide. Oxides' gaps may be further off.", "relaxation_energies": "Missed. 20 were too large by 0.17 eV on average (53% of the measured mean), as an offset and not a factor, and the other hybrids' were larger still. In GaN about 0.07 eV of that comes from how the measured ones are defined. Changes within a host were good to 28%, and those over 0.1 eV had the right sign in 96% of pairs. Ten phonon energies were 37% too low, largely as they leave out the ions beyond the cell.", "light": "Missed. All 16 energies were too low, by 0.45 eV on average (17%; DD-r²SCAN's missed by 12% and HISS's by 11%) and by up to 1.3 in ZnO, though changes over 0.2 eV within a host all had the right sign. Ten widths in GaN were within 11% on average, but their order was unreliable.", "cross_sections": "Missed badly. 30 of 44 got a value. The 16 that release under three times their relaxation energy were off by a median factor of 10, and by up to 10⁵. The other 14 were off by a median factor of about 6,000, and by up to 10¹⁰ or more, nearly all too low, as were all 7 at attractive centres.", "barriers": "Missed. The cross-sections' own had a value for only 11, which missed by 0.02 eV on average, or as much as their size. Of the 16 classical barriers on the curves, 8 were under 0.1 eV, and the rest were 0.12 to 2.3 eV. So a high barrier or a small cross-section here doesn't show that the real capture is slow."}, "known_error": "A random sample, of 69 levels of 25 defects, was repeated in HSE06 in a cell about twice as large, at one k-point. In gaps over 2 eV the levels moved by 0.3% of the gap on average, the relaxation energies by 1.5% of their mean and the barriers by 5% of theirs. In narrower gaps those were 1.3%, 7% and 27%, the last mostly in a few cases. Cross-sections typically moved under twofold, but at worst by over 10⁵ (in Ge). By the later, fuller set of those repeats, about one in nine distances between the minima, and one in seven Huang–Rhys factors, moved by 10% or more. Searching 26 crossings in all coordinates changed their barriers by about 20% of their mean, and lowered 5 by over 0.1 eV. In a small cell, VASP's HSE06 repeated 172 sums of the two relaxation energies to 0.3% of their mean in the wider gaps, and to 0.5% in the narrower. In one more it ended in another electronic state, and was 55% higher. A barrier that rests on an extended curve is rough. Searching 61 defects again, with three times the random moves, found a lower state at 7 of their 183 stable charges (4%).", "definitions": "Q is the mass-weighted distance along the straight line from the higher charge's minimum (x = 0) to the lower's (x = 1). A charge's relaxation energy is its energy at the other's structure above its own minimum. Its phonon energy is from the cell's curvature along Q about that minimum, and its Huang–Rhys factor counts the phonons in its relaxation. A barrier on the curves is the least classical energy at which the two states meet, with the carrier at its band's edge. Tunnelling or a crossing off the line can make a real activation energy far lower, and a repulsive centre's field adds to it. Marcus's is (released − λ)²/4λ, for the mean relaxation energy λ, where the two are within twofold. A capture is inverted if it releases more than the final charge's relaxation energy. Light's energies are vertical ones, between the level and that band's edge. They're given where they lie in the gap and both charges keep the carrier on the defect, and don't show that it glows. A width is at half height, for a Gaussian. It takes one vibration along the line for all those in the cell, and so is narrower than they would give wherever soft and stiff ones both take part. A cross-section is for direct capture by many phonons alone, into one final structure, and is the coefficient over √(3kT/m), with the density-of-states mass. It leaves out capture through excited or hydrogen-like states, other vibrations, Auger capture and light, so a real one can be far larger. The carrier is taken to be in its band, though many oxides trap holes by themselves. A host's atom between the sites, with an empty site beside it, has sometimes just swung aside by about 1 Å, with its bonds whole. A small v is a vacancy.", "notes_with_values_in_HSE06_unless_they_name_another_method": ["Some of these results are doubtful; see the notes after them."], "band_gap_eV": {"HSE06": 2.54, "DD-r²SCAN": 3.35, "HISS": 3.46, "r²SCAN": 1.26}, "level_above_valence_band_eV": {"HSE06": 1.49, "DD-r²SCAN": 2.06, "HISS": 2.16, "r²SCAN": 0.54}, "distance_between_the_minima_u½Å": {"HSE06": 5.03, "DD-r²SCAN": 5.59, "HISS": 5.21, "r²SCAN": 5.22}, "longest_move_of_an_atom_Å": {"HSE06": 0.33, "DD-r²SCAN": 0.51, "HISS": 0.34, "r²SCAN": 0.34}, "part_of_each_relaxation_energy_from_ions_beyond_the_cell_eV": 0.21, "states": [{"charge": 1, "net_spin_μB": 1, "structure_in_HSE06": "One Mg lies 0.33 Å from a 4-fold site of Zn, with 3 O at 1.91 Å. A 4-fold site of O is empty, 2.31 Å from the Mg.", "relaxation_is_a_rough_one_from_an_extended_curve_in": "r²SCAN", "relaxation_energy_eV": {"HSE06": 1.09, "DD-r²SCAN": 1.2, "HISS": 1.3, "r²SCAN": 0.86}, "phonon_energy_meV": {"HSE06": 15, "DD-r²SCAN": 15, "HISS": 17, "r²SCAN": 13}, "Huang_Rhys_factor": {"HSE06": 60.0, "DD-r²SCAN": 68.0, "HISS": 69.0, "r²SCAN": 53.0}}, {"charge": 0, "net_spin_μB": 0, "structure_in_HSE06": "One Mg lies on a 4-fold site of Zn, with 3 O at 1.93 Å. A 4-fold site of O is empty, 2.09 Å from the Mg.", "relaxation_energy_eV": {"HSE06": 1.07, "DD-r²SCAN": 1.17, "HISS": 1.2, "r²SCAN": 0.97}, "phonon_energy_meV": {"HSE06": 21, "DD-r²SCAN": 21, "HISS": 21, "r²SCAN": 20}, "Huang_Rhys_factor": {"HSE06": 44.0, "DD-r²SCAN": 48.0, "HISS": 49.0, "r²SCAN": 40.0}}], "electron_capture": {"reaction": "Mg_Zn–v_O(+1) + e⁻ → Mg_Zn–v_O(0)", "centre": "attractive", "energy_released_eV": {"HSE06": 1.05, "DD-r²SCAN": 1.29, "HISS": 1.3, "r²SCAN": 0.72}, "barrier_rests_on_an_extended_curve_in": "DD-r²SCAN and HISS", "barrier_on_the_curves_eV": {"HSE06": 0.0, "DD-r²SCAN": 0.01, "HISS": 0.0, "r²SCAN": 0.02}, "Marcus's_barrier_eV": {"HSE06": 0.0, "DD-r²SCAN": 0.0, "HISS": 0.0, "r²SCAN": 0.01}, "emitted_light_eV": {"DD-r²SCAN": 0.12, "HISS": 0.1}, "absorbed_light_that_frees_the_carrier_eV": {"HSE06": 2.14, "DD-r²SCAN": 2.49, "HISS": 2.6}, "doubts_on_the_cross_section": "A value over 1.7e-13 cm² passes what s-wave scattering allows at 300 K, so it only shows that the capture is very fast.", "direct_multiphonon_cross_section_at_300_K_cm²": {"HSE06": 4.2e-12, "HISS": 4.2e-12, "r²SCAN": 1.8e-12}, "its_range_among_the_hybrids_in_decades": 0.0, "in_HSE06": {"coupling_eV_per_u½Å": 0.12, "coupling_taken_at": "Mg_Zn–v_O(0)", "Sommerfeld_factor_at_300_K": 8.9, "coefficient_at_300_K_cm³_per_s": 0.0001, "cross_section_cm²": {"150 K": 1e-11, "450 K": 2.4e-12}, "its_activation_energy_near_300_K_eV": -0.04}}, "hole_capture": {"reaction": "Mg_Zn–v_O(0) + h⁺ → Mg_Zn–v_O(+1)", "centre": "neutral", "energy_released_eV": {"HSE06": 1.49, "DD-r²SCAN": 2.06, "HISS": 2.16, "r²SCAN": 0.54}, "barrier_rests_on_an_extended_curve_in": "HSE06 and r²SCAN", "barrier_on_the_curves_eV": {"HSE06": 0.05, "r²SCAN": 0.04}, "Marcus's_barrier_eV": {"HSE06": 0.04, "DD-r²SCAN": 0.16, "HISS": 0.17, "r²SCAN": 0.04}, "emitted_light_eV": {"HSE06": 0.4, "DD-r²SCAN": 0.86, "HISS": 0.86}, "its_width_at_0_K_eV": {"DD-r²SCAN": 0.41, "HISS": 0.44}, "absorbed_light_that_frees_the_carrier_eV": {"DD-r²SCAN": 3.23, "HISS": 3.36}, "doubts_on_the_cross_section": "The coupling along the line is very weak, as it is where symmetry forbids it, so other vibrations, or a band just past the edge, may carry the capture. In HSE06 and r²SCAN the curves cross close to the minimum at which the coupling was taken, where a coupling that is linear in the move vanishes, so the cross-section may be off tenfold or more, mostly by being too small.", "direct_multiphonon_cross_section_at_300_K_cm²": {"HSE06": 3.5e-19, "HISS": 1.7e-20, "r²SCAN": 6.2e-19}, "its_range_among_the_hybrids_in_decades": 1.3, "in_HSE06": {"coupling_eV_per_u½Å": 0.001, "coupling_taken_at": "Mg_Zn–v_O(0)", "Sommerfeld_factor_at_300_K": 1.0, "coefficient_at_300_K_cm³_per_s": 3.1e-12, "cross_section_cm²": {"150 K": 2.2e-19, "450 K": 4.2e-19}, "its_activation_energy_near_300_K_eV": 0.02}}, "agreement_between_methods": {"the_level_lies": {"in the gap's upper half": "HSE06, DD-r²SCAN and HISS", "in the gap's lower half": "r²SCAN"}, "the_lower_barrier_on_the_curves_is": {"neither, within 0.05 eV or both too high": "HSE06 and r²SCAN", "the electron's": "DD-r²SCAN and HISS"}, "the_electron's_capture_is": {"not inverted": "HSE06 and r²SCAN", "inverted": "DD-r²SCAN and HISS"}, "the_hole's_capture_is": {"inverted": "HSE06, DD-r²SCAN and HISS", "not inverted": "r²SCAN"}, "range_of_λ_among_the_hybrids_as_percent_of_its_mean": 14}, "atoms_in_HSE06": {"orbital_that_takes_the_carrier": "By Löwdin's projections at x = 0.5 and one k-point, which can make like atoms differ, it has 16% on Zn3 (mostly s), 16% on Zn1 (mostly s), 16% on Zn2 (mostly s) and 9% on Mg1 (mostly s), and 6% on the half of the atoms that is furthest from the defect.", "bonds_and_near_distances_that_change_most_Å_from_+1_to_0": ["Zn3–Zn2 3.388 → 2.838", "Zn3–Zn1 3.386 → 2.837", "Zn2–Zn1 3.382 → 2.843", "O7–Zn2 1.930 → 2.005", "O6–Zn1 1.930 → 2.005", "Zn3–O4 1.930 → 2.004", "Zn3–O5 1.930 → 2.004", "O9–Zn2 1.930 → 2.004", "O8–Zn1 1.930 → 2.003"], "shortest_distances_between_a_vacancy's_neighbours_Å": ["Zn–Zn 3.39 → 2.84 (3.24 in the perfect crystal)", "Zn–Zn 3.38 → 2.84 (3.24 in the perfect crystal)", "Zn–Zn 3.39 → 2.84 (3.24 in the perfect crystal)", "Zn–Mg 3.56 → 3.14 (3.21 in the perfect crystal)", "Zn–Mg 3.57 → 3.14 (3.21 in the perfect crystal)", "Zn–Mg 3.57 → 3.14 (3.21 in the perfect crystal)"], "columns": "atom | place at x = 0, in Å from the defect's middle | move to x = 1, in Å | moments at x = 0 and 1, in μB | Bader charges likewise", "nearest_atoms": ["Mg1 | 0.00 0.00 -1.16 | 0.00 0.00 0.23 | 0.10 0.00 | 1.71 1.70", "O1 | 1.63 -0.94 -1.45 | -0.02 0.01 0.00 | 0.01 0.00 | -1.42 -1.42", "O2 | 0.00 1.88 -1.46 | 0.00 -0.03 0.00 | 0.01 0.00 | -1.42 -1.42", "O3 | -1.63 -0.94 -1.45 | 0.02 0.01 0.00 | 0.01 0.00 | -1.42 -1.42", "Zn1 | -1.69 -0.98 1.82 | 0.27 0.16 -0.07 | 0.17 0.00 | 1.06 0.88", "Zn2 | 1.69 -0.98 1.83 | -0.27 0.16 -0.07 | 0.17 0.00 | 1.06 0.88", "Zn3 | 0.00 1.96 1.83 | 0.00 -0.32 -0.08 | 0.17 0.00 | 1.06 0.87", "O4 | 1.61 2.78 1.15 | -0.04 -0.04 0.02 | 0.02 0.00 | -1.30 -1.30", "O5 | -1.61 2.78 1.15 | 0.04 -0.04 0.02 | 0.02 0.00 | -1.30 -1.30", "O6 | -3.21 0.00 1.15 | 0.05 -0.02 0.02 | 0.02 0.00 | -1.30 -1.30", "O7 | 3.21 0.00 1.15 | -0.05 -0.02 0.02 | 0.02 0.00 | -1.30 -1.30", "O8 | -1.61 -2.78 1.15 | 0.01 0.06 0.02 | 0.02 0.00 | -1.30 -1.30", "O9 | 1.61 -2.78 1.15 | -0.01 0.06 0.02 | 0.02 0.00 | -1.30 -1.30"]}, "curves_in_HSE06": {"columns": "x | Q in u½Å | the cell's energy in eV above its own minimum, of Mg_Zn–v_O(+1) | of Mg_Zn–v_O(0). Brackets mark a point that the curve leaves out, as one charge's electrons are changing their state there or before it, and a dash one that wasn't obtained.", "points": ["-2.84 | -14.27 | (3.069) | –", "-1.93 | -9.72 | (1.155) | (2.583)", "-1.02 | -5.11 | 0.467 | (1.829)", "-0.42 | -2.14 | 0.112 | (1.346)", "0.00 | 0.00 | 0.000 | 0.857", "0.25 | 1.26 | 0.048 | 0.549", "0.50 | 2.52 | 0.203 | 0.274", "0.75 | 3.77 | 0.477 | 0.076", "1.00 | 5.03 | 0.882 | 0.000", "1.35 | 6.78 | (1.675) | 0.188", "1.61 | 8.09 | (2.327) | 0.640", "1.86 | 9.37 | – | 1.449", "2.10 | 10.56 | – | 2.665"]}, "host_crystal": {"primitive_cell_Å": ["3.2354 0.0000 0.0000", "-1.6177 2.8020 0.0000", "0.0000 0.0000 5.2115"], "supercell_matrix": [[2, 4, -1], [1, -3, -1], [-4, -3, -1]], "nearest_image_Å": 12.4, "means_over_directions_in_r²SCAN": {"optical_permittivity": 4.36, "static_permittivity": 9.08, "mean_longitudinal_optical_phonon_meV": 70}, "masses_of_one_band_and_valley_in_HSE06": {"electron": {"density_of_states": 0.25, "harmonic_mean": 0.25}, "hole": {"density_of_states": 1.7, "harmonic_mean": 0.7}}}, "notes_on_the_results": {"notes_with_values_in_HSE06_unless_they_name_another_method": ["Mg_Zn–v_O(+1) is never the lowest charge (a negative U), by at least 0.28 eV: +2 and 0 are equal at 1.77 eV from the valence band's edge.", "In the search for starts this pair at +1 and 0 lay above its separated parts at every Fermi level, so there it isn't bound, and would last only while they can't move.", "In DD-r²SCAN an atom ended over 0.25 Å from its start, so the values are for another structure than HSE06's."]}, "run_times": ["HSE06 relaxation and search for lower electronic states in our DFT code, 3 runs (139 atoms): 20 to 22 s each on one H100.", "HSE06 in our DFT code: both charges' relaxations, the points of both curves, and the searches for lower electronic states (139 atoms): 132 s on one H100.", "HSE06 relaxation of the perfect supercell, and band edges in the primitive cell, in our DFT code (140 atoms): 13 s on one H200.", "HSE06 electron–phonon couplings with the band edges in our DFT code (139 atoms): 108 s on one H100.", "DD-r²SCAN in our DFT code: both charges' relaxations, the points of both curves, and the searches for lower electronic states (139 atoms): 209 s on one H100.", "DD-r²SCAN relaxation of the perfect supercell, and band edges in the primitive cell, in our DFT code (140 atoms): 17 s on one H200.", "HISS in our DFT code: both charges' relaxations, the points of both curves, and the searches for lower electronic states (139 atoms): 211 s on one H100.", "HISS relaxation of the perfect supercell, and band edges in the primitive cell, in our DFT code (140 atoms): 26 s on one H200.", "r²SCAN in our DFT code: both charges' relaxations, the points of both curves, and the searches for lower electronic states (139 atoms): 570 s on 32 vCPUs (AMD EPYC 9755).", "r²SCAN relaxation of the perfect supercell, and band edges in the primitive cell, in our DFT code (140 atoms): 12 s on 32 vCPUs (AMD EPYC)."]}